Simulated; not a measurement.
{"material": "Pm-3m SrHg(110) on P-62m TaN(10-11)", "family": "joints between two conductors", "design": {"substrate": "TaN", "film": "SrHg", "fit": 1}, "method": "One abrupt interface between two stoichiometric slabs in vacuum, at 0 K, with the film strained to the substrate. Indices are on the axes of each space group's standard setting. Each crystal was relaxed beforehand in r²SCAN+rVV10 in VASP. The learned potential PET-MAD ranked its faces and endings, and with D3 chose the arrangement, and but for magnetic metals and some other magnets set the film's thinning and inner displacements and each slab's far face, which DFT holds as they are. r²SCAN+rVV10 in our DFT code (PAW, 480 eV, dipole correction) relaxed up to 6 Å on each side of the interface, and the same atoms of each slab alone, for up to three pairs of endings. The values are those of the pair with the highest work of separation less the cost of its two cuts, which is the potential's less what the bare slabs gain in DFT.", "check_against_measurements": {"summary": "The works were compared with published values for 30 pairs. The 6 pairs of solid elements, whose values rest on estimated surface energies, were 0.27 J/m² off (root mean square), but the 24 of a metal on a carbide, nitride or boride, mostly measured as liquid drops and then raised by 28% (the median by which the solid metals' calculated surface energies exceed their liquids' measured surface tensions), were 1.3 J/m² too high on average, and their differences hardly beat predicting none (1.15 against 1.26 J/m²). The work functions of 41 faces, nearly all of elements, were 0.31 eV off, and 0.11 eV too low on average. Works between other compounds, and the distance, are unchecked. About a fifth of the library was added after this comparison: most of its magnets, ordered alloys and semimetals, every crystal of over 24 atoms, and those with Pr, Nd or a noble gas.", "properties": {"work of separation": {"bar": "missed, with an error in a change of 1.18 J/m², against a bar of 0.45 and 1.44 for predicting no change", "least_change_taken_as_resolved": "1.45 J/m²"}, "contact potential": {"bar": "missed, with an error in a change of 0.41 eV, against a bar of 0.30 and 0.82 for predicting no change", "least_change_taken_as_resolved": "0.45 eV"}}}, "warnings": ["Nothing tests how far the two crystals would react in time, or whether this interface could be grown. Other faces, endings or oxygen contents can give very different values."], "substrate": {"formula": "TaN", "space_group": "P-62m", "lattice_lengths_A": [5.193, 5.193, 2.905], "face": "(10-11)", "cells_in_the_ending": 1, "outer_planes_before_relaxing": "N, Ta at 0.6 Å, TaN at 1.0 Å, Ta at 1.4 Å", "on_the_relaxed_bare_face": "each element's outermost atom lies at a depth of 0.0 Å for N and 0.6 Å for Ta", "bare_work_function_eV": 4.09}, "film": {"formula": "SrHg", "space_group": "Pm-3m", "lattice_lengths_A": [3.949, 3.949, 3.949], "face": "(110)", "cells_in_the_ending": 1, "outer_planes_before_relaxing": "SrHg, SrHg at 2.8 Å", "on_the_relaxed_bare_face": "each element's outermost atom lies at a depth of 0.0 Å for Sr and 0.3 Å for Hg", "note": "The lattice lengths are the unstrained crystal's, and the bare levels the strained film's.", "bare_work_function_eV": 2.99}, "fit": "4 cells of SrHg(110) on 3 of TaN(10-11), with [1-1-2] along [1-10-1], in 83.4 Å² and 130 atoms; the film is strained by −1.4% and −4.1% in the plane and +1.7% along its normal", "values": {"work_of_separation_J_per_m2": 2.19, "shortest_distance_across_A": 2.42, "contact_potential_eV": -1.1}, "standard_errors": {}, "definitions": {"work_of_separation_J_per_m2": "The energy to part the interface into two relaxed slabs, with the film still strained.", "shortest_distance_across_A": "The shortest distance between an atom of the substrate and one of the film.", "contact_potential_eV": "The film's work function less the substrate's, on the bare faces that join."}, "search": ["the learned potential PET-MAD, with D3's dispersion, relaxed 32 placings, and has a work of separation of 2.17 J/m² for this one", "TaN ends, before relaxing and in one cell of its face, in N, Ta at 0.6 Å, TaN at 1.0 Å, Ta at 1.4 Å", "SrHg ends, before relaxing and in one cell of its face, in SrHg, SrHg at 2.8 Å"], "other_endings": [], "bonding": "shortest distance across 2.42 Å (Sr–N, the film's atom first); contacts within 1.17 times their covalent radii and 0.7 Å of both atoms' shortest: Sr–N 7.2 per nm² at 2.42–2.93 Å, Hg–Ta 14.4 per nm² at 2.81–3.46 Å, Sr–Ta 1.2 per nm² at 3.39 Å", "structure": {"cell_A": [[7.789, 5.354, 0.0], [-7.789, 5.354, 0.0], [0.0, 0.0, 38.4]], "symbols": "N Ta Ta N Ta N N Ta Ta N Ta N N Ta Ta N Ta N N Ta Ta N Ta N N Ta Ta N Ta N N Ta Ta N Ta N N Ta Ta N Ta N N Ta Ta N Ta N N Ta Ta N Ta N N Ta Ta N Ta N N Ta Ta N Ta N N Ta Ta N Ta N N Ta Ta N Ta N N Ta Ta N Ta N N Ta Ta N Ta N Sr Hg Sr Hg Sr Hg Sr Hg Sr Hg Sr Hg Sr Hg Sr Hg Sr Hg Sr Hg Sr Hg Sr Hg Sr Hg Sr Hg Sr Hg Sr Hg Sr Hg Sr Hg Sr Hg Sr Hg", "substrate_atoms": 90, "positions_from_the_learned_potential_A": [[-4.22, 4.71, 6.68], [2.64, 8.43, 7.28], [-0.0, 6.19, 7.56], [-2.0, 6.37, 7.47], [0.02, 9.72, 7.94], [0.99, 7.75, 8.48], [-4.18, 3.25, 9.05], [2.59, 6.77, 9.58], [-5.2, 4.75, 9.98], [0.56, 10.08, 9.98], [0.0, 8.03, 10.38], [1.01, 6.21, 10.94], [-1.58, 7.04, 11.48], [-0.0, 10.55, 12.03], [2.6, 8.51, 12.43], [0.56, 8.51, 12.43], [-0.0, 6.46, 12.84], [-4.18, 4.63, 13.38], [-1.59, 5.46, 13.93], [-0.0, 8.97, 14.47], [2.6, 6.93, 14.89], [0.57, 6.93, 14.88], [-5.21, 4.89, 15.28], [-4.19, 3.08, 15.82], [0.99, 9.24, 16.34], [-0.01, 7.32, 16.93], [-2.69, 5.4, 17.31], [-4.71, 5.36, 17.35], [2.56, 8.63, 17.67], [-1.68, 6.89, 18.11], [6.16, 4.71, 6.68], [-2.56, 8.43, 7.28], [-5.2, 6.19, 7.56], [0.6, 1.02, 7.47], [2.62, 4.36, 7.94], [-4.2, 7.75, 8.48], [-1.59, 8.6, 9.05], [-2.6, 6.77, 9.58], [5.18, 4.75, 9.98], [3.16, 4.73, 9.98], [2.6, 2.68, 10.38], [-4.18, 6.21, 10.94], [1.01, 1.68, 11.48], [2.6, 5.2, 12.03], [-2.6, 8.51, 12.43], [3.15, 3.15, 12.43], [-5.2, 6.46, 12.83], [6.2, 4.63, 13.38], [-6.78, 5.46, 13.92], [2.59, 3.63, 14.47], [-2.62, 6.93, 14.87], [-4.64, 6.94, 14.87], [5.2, 4.89, 15.29], [-1.58, 8.41, 15.81], [3.59, 3.9, 16.35], [2.55, 2.01, 16.9], [-0.02, 0.05, 17.29], [5.77, 5.35, 17.34], [-2.63, 8.61, 17.65], [0.9, 1.58, 18.16], [0.97, 4.71, 6.68], [0.04, 3.07, 7.28], [5.19, 6.19, 7.56], [3.2, 6.37, 7.47], [-2.57, 4.36, 7.94], [-1.61, 2.4, 8.48], [1.01, 3.25, 9.05], [-0.0, 1.42, 9.58], [-0.01, 4.75, 9.98], [-2.04, 4.73, 9.98], [-2.59, 2.68, 10.38], [6.21, 6.21, 10.94], [3.61, 7.04, 11.48], [-2.6, 5.2, 12.03], [0.0, 3.15, 12.43], [-2.04, 3.15, 12.43], [5.19, 6.46, 12.84], [1.01, 4.63, 13.38], [3.61, 5.46, 13.92], [-2.6, 3.63, 14.48], [-0.01, 1.58, 14.87], [-2.04, 1.58, 14.88], [0.0, 4.88, 15.29], [0.99, 3.07, 15.83], [-1.61, 3.92, 16.38], [-2.65, 2.01, 16.92], [2.59, 5.41, 17.31], [0.6, 5.33, 17.34], [-0.05, 3.3, 17.7], [3.53, 6.91, 18.26], [2.13, 6.38, 31.72], [0.18, 9.06, 31.37], [2.13, 9.06, 28.68], [0.19, 6.38, 28.89], [2.13, 6.38, 25.91], [0.18, 9.06, 25.91], [2.06, 9.09, 23.05], [0.2, 6.34, 23.25], [2.13, 6.49, 20.4], [0.3, 9.0, 19.71], [6.02, 6.38, 31.72], [-3.71, 3.7, 31.37], [-1.76, 3.7, 28.68], [4.08, 6.38, 28.89], [6.03, 6.38, 25.91], [-3.71, 3.7, 25.91], [-1.83, 3.67, 23.07], [4.07, 6.39, 23.16], [5.73, 6.02, 19.92], [-2.84, 3.75, 19.76], [-1.76, 6.38, 31.72], [4.07, 3.7, 31.37], [-1.76, 9.06, 28.68], [-3.71, 6.38, 28.89], [-1.76, 6.38, 25.91], [4.08, 3.7, 25.91], [-1.73, 9.11, 23.06], [-3.72, 6.39, 23.16], [-1.61, 6.54, 20.47], [3.47, 3.6, 19.87], [-5.66, 6.38, 31.72], [0.18, 3.7, 31.37], [2.13, 3.7, 28.68], [0.19, 1.03, 28.89], [-5.66, 6.38, 25.91], [0.18, 3.7, 25.91], [2.2, 3.68, 23.12], [0.18, 1.1, 22.81], [-5.42, 6.0, 19.96], [0.24, 3.54, 20.59]], "relaxed_positions_A": [[-4.22, 4.71, 6.68], [2.64, 8.43, 7.28], [-0.0, 6.19, 7.56], [-2.0, 6.37, 7.47], [0.02, 9.72, 7.94], [0.99, 7.75, 8.48], [-4.18, 3.25, 9.05], [2.59, 6.77, 9.58], [-5.2, 4.75, 9.98], [0.56, 10.08, 9.98], [0.0, 8.03, 10.38], [1.01, 6.21, 10.94], [-1.58, 7.04, 11.48], [0.0, 10.55, 12.03], [2.6, 8.51, 12.43], [0.56, 8.51, 12.43], [-0.0, 6.46, 12.84], [-4.17, 4.63, 13.38], [-1.58, 5.45, 13.92], [0.0, 8.97, 14.48], [2.6, 6.94, 14.87], [0.56, 6.92, 14.87], [-5.2, 4.89, 15.29], [-4.17, 3.07, 15.83], [1.01, 9.24, 16.34], [0.0, 7.33, 16.93], [-2.65, 5.42, 17.27], [-4.68, 5.36, 17.3], [2.6, 8.64, 17.69], [-1.63, 6.89, 18.12], [6.16, 4.71, 6.68], [-2.56, 8.43, 7.28], [-5.2, 6.19, 7.56], [0.6, 1.02, 7.47], [2.62, 4.36, 7.94], [-4.2, 7.75, 8.48], [-1.59, 8.6, 9.05], [-2.6, 6.77, 9.58], [5.18, 4.75, 9.98], [3.16, 4.73, 9.98], [2.6, 2.68, 10.38], [-4.18, 6.21, 10.94], [1.01, 1.68, 11.48], [2.6, 5.2, 12.03], [-2.6, 8.51, 12.43], [3.15, 3.15, 12.43], [-5.2, 6.46, 12.84], [6.21, 4.63, 13.39], [-6.78, 5.45, 13.91], [2.59, 3.62, 14.48], [-2.6, 6.94, 14.86], [-4.65, 6.94, 14.86], [5.2, 4.89, 15.29], [-1.56, 8.41, 15.81], [3.61, 3.9, 16.35], [2.58, 2.01, 16.9], [0.0, 0.06, 17.27], [5.76, 5.36, 17.32], [-2.58, 8.62, 17.67], [0.96, 1.57, 18.16], [0.97, 4.71, 6.68], [0.04, 3.07, 7.28], [5.19, 6.19, 7.56], [3.2, 6.37, 7.47], [-2.57, 4.36, 7.94], [-1.61, 2.4, 8.48], [1.01, 3.25, 9.05], [-0.0, 1.42, 9.58], [-0.01, 4.75, 9.98], [-2.04, 4.73, 9.98], [-2.59, 2.68, 10.38], [6.21, 6.21, 10.94], [3.61, 7.04, 11.48], [-2.6, 5.2, 12.03], [0.0, 3.15, 12.43], [-2.04, 3.15, 12.43], [5.19, 6.46, 12.84], [1.02, 4.63, 13.38], [3.61, 5.45, 13.92], [-2.6, 3.62, 14.48], [-0.0, 1.59, 14.86], [-2.04, 1.58, 14.87], [0.0, 4.88, 15.29], [1.01, 3.06, 15.82], [-1.6, 3.9, 16.36], [-2.61, 2.01, 16.92], [2.61, 5.41, 17.28], [0.6, 5.34, 17.29], [-0.01, 3.29, 17.72], [3.58, 6.91, 18.24], [2.15, 6.38, 31.76], [0.2, 9.05, 31.41], [2.15, 9.05, 28.73], [0.2, 6.38, 28.93], [2.15, 6.38, 25.96], [0.2, 9.05, 25.96], [2.09, 9.08, 23.1], [0.23, 6.3, 23.22], [2.12, 6.52, 20.44], [0.26, 9.01, 19.6], [6.04, 6.38, 31.76], [-3.7, 3.7, 31.41], [-1.74, 3.7, 28.73], [4.1, 6.38, 28.93], [6.04, 6.38, 25.96], [-3.69, 3.7, 25.96], [-1.84, 3.65, 23.06], [4.07, 6.36, 23.15], [5.7, 5.99, 19.97], [-2.77, 3.76, 19.65], [-1.75, 6.38, 31.76], [4.09, 3.7, 31.41], [-1.74, 9.05, 28.73], [-3.69, 6.38, 28.93], [-1.74, 6.38, 25.96], [4.1, 3.7, 25.96], [-1.69, 9.1, 23.12], [-3.68, 6.37, 23.21], [-1.68, 6.59, 20.52], [3.3, 3.63, 19.69], [-5.64, 6.38, 31.76], [0.2, 3.7, 31.41], [2.15, 3.7, 28.73], [0.2, 1.02, 28.93], [-5.64, 6.38, 25.96], [0.2, 3.7, 25.96], [2.23, 3.65, 23.09], [0.18, 1.1, 22.81], [-5.48, 6.02, 20.05], [0.22, 3.69, 20.58]], "largest_force_eV_per_A": 0.053}, "run_times": ["structure search with the learned potential PET-MAD and D3 (130 atoms): 134 s on 16 vCPUs (Intel Xeon).", "r²SCAN+rVV10 relaxation of a slab in our DFT code, 3 runs (40 to 130 atoms): 26 to 208 s each on 16 vCPUs (AMD EPYC, Intel Xeon).", "r²SCAN+rVV10 single point of a slab in our DFT code, 3 runs (40 to 130 atoms): 41 to 323 s each on 16 vCPUs (AMD EPYC, Intel Xeon)."]}